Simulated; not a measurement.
{"formula": "CrTi2Se4", "space_group": "C2/m", "property": "band gap", "method": {"name": "HSE06, without phonons or spin–orbit coupling", "program": "dft", "known_error": "In our tests HSE06 and r²SCAN disagreed on which magnets are half-metals, as on Co₂MnSi and Co₂FeSi, and we have no test of one spin's gap against measurement."}, "notes": ["HSE06 exaggerates a metal's splitting of the spins, and can make a half-metal of one that really has no such gap, or no moments.", "The calculation keeps the crystal's symmetry, so it could miss a gap that needs orbitals or charges to order, or atoms to pair.", "The remaining notes are on the crystal's structure and ground state.", "Without a U, r²SCAN can turn an insulating sulfide or selenide with moments into a metal, as r²SCAN did GaV₄S₈ in our tests, though most such metals had no gap in HSE06 either.", "r²SCAN can give a metal moments that are too large, or that the real one lacks, and can choose the wrong order."], "caution": "Some of these results are doubtful; see the notes after them.", "structure": {"cell": {"a": 13.482, "b": 3.613, "c": 6.483, "beta": 115.59}, "sites": [["Cr", "2a", 0, 0, 0], ["Ti", "4i", 0.259, 0, 0.2977], ["Se", "4i", 0.1144, 0, 0.4526], ["Se", "4i", 0.3643, 0, 0.0195]], "relaxed_in": "r²SCAN", "starting_structure": "a calculated one from the Materials Project"}, "values": {"band_gap_eV": 0.0, "gap_of_one_spin_eV": 1.56}, "ground_state": {"method": "r²SCAN", "program": "dft", "energy_above_hull_meV_per_atom": 0, "band_gap_eV": 0.0, "magnetic_order": "ferromagnetic"}, "notes_on_the_results": {"notes": ["The valence and conduction bands overlap, by at least 0.10 eV.", "It is a half-metal in HSE06: the minority spin has a gap of 1.56 eV, with the Fermi level about 1.2 eV above the gap's lower edge.", "HSE06's state is the lower of two that were found with the d or f orbitals filled differently, by 15 meV per atom.", "In r²SCAN it isn't a half-metal."]}, "run_times": {"this_property": ["HSE06 single point with band energies, 2 runs (7 atoms, 135 k-points, bands at 14 k-points, spin-polarised): 8.2 to 9.0 min each on 16 vCPUs (AMD EPYC).", "PBEsol+U single point, 2 runs (7 atoms, 16 k-points, spin-polarised): 6 to 7 s each on 4 vCPUs (AMD EPYC).", "PBEsol+U search for the lowest filling of the orbitals (7 atoms, 16 k-points, spin-polarised, light settings): 27 s on 4 vCPUs (AMD EPYC).", "Together these used 4.6 vCPU-hours."]}}